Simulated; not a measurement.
{"formula": "BaAlSi", "space_group": "Pnma", "property": "orbital make-up of the electronic states", "method": {"name": "r²SCAN, with Löwdin's projections of the states", "program": "our DFT code", "known_error": "In our tests on 61 crystals, our DFT code and VASP agreed within 0.05 eV on a centre and 1 point on a share nine times in ten, but another choice of orbitals often changes a share by 10 to 60% of itself, and typically moves a centre by 0.1 eV, or by 0.3 for an early metal's d and 0.7 for a metal's p."}, "notes": ["Our DFT code projects the states on free atoms' orbitals, made orthogonal by Löwdin's method, and our own script averages over energy, so counts and shares are approximate.", "A shell's centre is the mean energy of the middle 80% of its filled states, over all its element's atoms, and its marks are the means around their 10% and 90% points. Its count includes its share of the bonds, so a formally empty shell has one too.", "Energies are from the Fermi level, and states are counted down to −17 eV. A shell may have gaps between its marks, so its centre is a mean and needn't be a level. Weight in a distant band can pull a mark far out, and the centre too.", "Densities of states are of both spins, and are converged to about 5%, except beside narrow peaks and in dips. Those at the Fermi level are averaged over about 0.1 eV, so beside a steep edge they take in its tail.", "The rest of the states lies in shells that aren't named, such as most elements' outer s, or in no orbital, as between the atoms. Most metals' empty p shells aren't projected on, so their neighbours' counts and shares take in part of that weight.", "The empty d shell of Ba is projected on for the shares, and not for the counts.", "The d shell of Ba is wide enough to take in part of the neighbours' states, so its weight at the Fermi level can be too high.", "These states are calculated without spin–orbit coupling, which would split Ba 5p."], "structure": {"cell": {"a": 7.643, "b": 4.242, "c": 10.236}, "sites": [["Ba", "4c", 0.0112, 0.25, 0.1932], ["Al", "4c", 0.122, 0.25, 0.545], ["Si", "4c", 0.2914, 0.25, 0.9311]], "relaxed_in": "r²SCAN", "starting_structure": "a calculated one from the Alexandria database"}, "values": {"filled_shells": {"Ba 5p": {"electrons_per_atom": 6.0, "centre_eV": -13.95, "lower_mark_eV": -14.2, "upper_mark_eV": -13.4}, "Al 3p": {"electrons_per_atom": 2.3, "centre_eV": -3.46, "lower_mark_eV": -9.2, "upper_mark_eV": -0.6}, "Si 3p": {"electrons_per_atom": 3.5, "centre_eV": -2.52, "lower_mark_eV": -5.6, "upper_mark_eV": -0.9}}, "states_at_the_fermi_level_per_eV_per_atom": 0.26, "mean_states_per_eV_per_atom_in_ranges_from_the_fermi_level": {"−1.5 to 0 eV": 0.42, "−0.3 to 0 eV": 0.33, "0 to 0.3 eV": 0.27, "0 to 1.5 eV": 0.44}, "shares_at_the_fermi_level_percent": {"Ba 5d": 38, "Al 3p": 23, "Si 3p": 22, "the rest": 17}, "states_at_the_fermi_level_per_eV_per_atom_of_its_element": {"Ba 5d": 0.3, "Al 3p": 0.18, "Si 3p": 0.18}}, "ground_state": {"method": "r²SCAN", "program": "our DFT code", "energy_above_hull_meV_per_atom": 33, "magnetic_order": "none"}, "notes_on_the_results": {"notes": ["Within 1.5 eV of the Fermi level the density of states, per eV and atom and averaged over about 0.1 eV, is highest (0.68) at +1.25 eV. Within 1.5 eV of the Fermi level it is lowest (0.24) at +0.05 eV.", "The remaining notes are on the crystal's structure and ground state.", "The crystal lies 33 meV per atom above another structure of this formula, one built by analogy with a form of CaAlSi, in space group P-6m2."]}, "run_times": {"this_property": ["Our DFT code, r²SCAN single point with density of states, 2 runs (12 atoms, 180 k-points, 1,008-point k-mesh for the density of states): 15 to 34 s each on 16 vCPUs.", "Of these, the runs added for the analysis of the shells (methods run: r²SCAN) used 4.0 vCPU-minutes.", "Of these, the runs added for the analysis of the Fermi level (methods run: r²SCAN) used 9.1 vCPU-minutes.", "A calculation may also rest on runs that weren't added for it."]}}